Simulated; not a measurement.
{"formula": "BaBi3", "space_group": "Cmcm", "property": "Bader charges", "method": {"name": "r²SCAN+rVV10, with Bader's analysis of the density", "program": "our DFT code", "known_error": "In our tests on over 100 crystals, our DFT code's and VASP's mean charges of an element differed by 0.01 e in the median, and by about 0.3 e at most, in perchlorates, where our DFT code's match a calculation with all the electrons."}, "notes": ["Sites are numbered by element in the order of the structure's list, and are given only where an element's atoms differ by 0.05 e or more.", "A Bader charge is not an oxidation state: in a salt it's usually smaller, and in an alloy it also counts how the atoms share the space.", "Our own script averages the atoms' charges, and gives any maximum of the density on a bond between two like atoms of a non-metal or metalloid to those atoms.", "Electrons between the atoms, as in an electride, count as an atom's unless the density has a maximum there.", "The values leave out spin–orbit coupling."], "caution": "The crystal's structure or ground state is in some doubt; see the notes after the results.", "values": {"mean_charges_e": {"Ba": 1.19, "Bi": -0.4}, "charges_of_unlike_sites_e": {"Bi1": -0.78, "Bi2": -0.2, "Bi3": -0.21}, "mean_basin_volumes_Å3": {"Ba": 28.2, "Bi": 38.5}}, "structure": {"cell": {"a": 4.976, "b": 24.383, "c": 4.742}, "sites": [["Ba", "4c", 0, 0.0788, 0.25], ["Bi", "4c", 0, 0.4576, 0.25], ["Bi", "4c", 0, 0.6878, 0.25], ["Bi", "4c", 0, 0.8103, 0.25]], "relaxed_in": "r²SCAN+rVV10", "starting_structure": "a calculated one from the Alexandria database"}, "ground_state": {"method": "r²SCAN+rVV10", "program": "our DFT code", "energy_above_hull_meV_per_atom": 78, "magnetic_order": "none"}, "notes_on_the_results": {"notes": ["The remaining notes are on the crystal's structure and ground state.", "Another structure of this formula, one built by analogy with a form of BaSb₃, in space group C2/m, lies 58 meV per atom below the crystal.", "Another structure of this formula, one from the Materials Project in space group Pm-3m, lies 30 meV per atom below the crystal."]}, "run_times": {"this_property": ["Our DFT code, r²SCAN+rVV10 single point with Bader charges (8 atoms, 280 k-points): 58 s on 4 vCPUs (Intel Xeon)."]}}